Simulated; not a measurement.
{"formula": "Ba3NiON2", "space_group": "P4/mmm", "property": "refractive index and optical absorption", "method": {"name": "r²SCAN by independent particles, moved to HSE06's gap, without excitons, local fields, phonons or spin–orbit coupling", "program": "dft", "known_error": "We have no test on magnets, and in our tests on 54 other crystals with direct gaps over 1.2 eV, it missed the refractive index measured below the gap by 3% on average."}, "notes": ["In a magnet one shift for all transitions is crude, and those within an ion's own shell, which colour many such crystals, are missing.", "The onsets share the error of HSE06's gap. In our tests on 44 magnetic insulators of 3d metals, HSE06 missed the measured gap, mostly an edge of absorption, by 0.7 eV on average, and was usually too wide.", "The remaining notes are on the crystal's structure and ground state.", "r²SCAN can choose the wrong magnetic order, or give one to a crystal that really has none."], "caution": "Some of these results are doubtful; see the notes after them.", "values": {"refractive_index_at_long_wavelengths": 2.44, "electronic_permittivity": 5.95, "refractive_index_at_589_nm": 3.02, "refractive_index_at_589_nm_by_polarisation": {"across c": 2.91, "along c": 3.21}, "birefringence_at_long_wavelengths": 0.285, "birefringence_at_589_nm": 0.302, "abbe_number": null, "onset_of_direct_absorption_at_1_per_μm_eV": 2.14, "onset_above_band_gap_eV": 0.18, "onset_of_direct_absorption_at_10_per_μm_eV": 2.34, "direct_absorption_at_589_nm_per_μm": 0.86, "efficiency_of_an_ideal_solar_cell_0.5_μm_thick_by_direct_absorption_percent": 20.0}, "structure": {"cell": {"a": 4.041, "c": 9.165}, "sites": [["Ba", "1a", 0, 0, 0], ["Ba", "2h", 0.5, 0.5, 0.2937], ["Ni", "1b", 0, 0, 0.5], ["O", "1c", 0.5, 0.5, 0], ["N", "2g", 0, 0, 0.3103]], "relaxed_in": "r²SCAN", "starting_structure": "a calculated one, made by putting other elements into a structure from the Materials Project or the Crystallography Open Database and relaxing it with the learned potential PET-OMat"}, "ground_state": {"method": "r²SCAN", "program": "dft", "energy_above_hull_meV_per_atom": 4, "magnetic_order": "antiferromagnetic", "kind_of_order_is_decided_in_this_method": false}, "notes_on_the_results": {"notes": ["Every transition is moved up by 0.89 eV, which makes the least direct gap 1.96 eV, as in HSE06. That is also its band gap.", "The transition across r²SCAN's least direct gap is weak: its Kane energy 2|p|²/m is 0.12 eV, as a mean over polarisations (0.00 across c and 0.36 along c). That is summed over the 2 transitions within about 0.03 eV of the lowest. The first transition at that point whose mean Kane energy is 1 eV or more lies 0.40 eV higher.", "Some polarisation reaches 1 per μm at 1.99 eV, and at 2.23 eV all of them do, a spread of 0.25 eV. By axis, it is first reached at 2.18 eV across c and 1.99 eV along c.", "Up to 9 eV, the mean ε₂, smoothed, has peaks of 7.5 at 2.5 eV, 7.3 at 3.2 eV, 3.9 at 6.1 eV and 5.2 at 7.7 eV.", "Light of 589 nm lies above the direct gap, so the index there is the real part of a complex one, which we haven't tested and which can change fast with the wavelength. The mean index doesn't rise from 656 nm to 486, where it is 2.80 and 2.50, so it has no Abbe number.", "Sunlight (AM1.5G) offers 15.6 mA/cm² above the band gap of 1.96 eV, of which a film 500 nm thick on a mirror, with no reflection at its front, absorbs 13.1. With only the radiative loss of a perfect absorber with that gap, a film's efficiency would be 20.0%.", "The order of its spins splits polarisations that the given structure makes alike, so the spread of the onsets is unsure, and the birefringence may owe something to that order.", "The remaining notes are on the crystal's structure and ground state.", "The magnetic order is undecided, since the states that were compared may fill their orbitals differently.", "Without a U, the gap in r²SCAN of a compound with moments on an open d shell can be several times too narrow."]}, "run_times": {"this_property": ["HSE06 single point with band energies (14 atoms, 32 k-points, bands at 4 k-points, spin-polarised): 33 s on 16 vCPUs (AMD EPYC).", "r²SCAN single point with independent-particle optics, 2 runs (14 atoms, 120 k-points, spin-polarised): 24 s (1 k-point for the optics, 61 empty bands) and 14 min (97 empty bands) on 16 vCPUs (AMD EPYC).", "Together these used 3.9 vCPU-hours."]}}